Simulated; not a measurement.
{"formula": "Sr2TiIrO6", "space_group": "C2/m", "property": "Bader charges", "method": {"name": "r²SCAN, with Bader's analysis of the density", "program": "our DFT code", "known_error": "In our tests on over 100 crystals, our DFT code's and VASP's mean charges of an element differed by 0.01 e in the median, and by about 0.3 e at most, in perchlorates, where our DFT code's match a calculation with all the electrons."}, "notes": ["A Bader charge is not an oxidation state: in a salt it's usually smaller, and in an alloy it also counts how the atoms share the space.", "Our own script averages the atoms' charges, and gives any maximum of the density on a bond between two like atoms of a non-metal or metalloid to those atoms.", "Electrons between the atoms, as in an electride, count as an atom's unless the density has a maximum there.", "The values leave out spin–orbit coupling.", "The remaining notes are on the crystal's structure and ground state.", "Without a U, r²SCAN can turn an insulating oxide or halide with moments into a metal.", "r²SCAN can give a metal moments that are too large, or that the real one lacks, and can choose the wrong order."], "caution": "The crystal's structure or ground state is in some doubt; see the notes after the results.", "values": {"mean_charges_e": {"Sr": 1.64, "Ti": 2.29, "Ir": 1.81, "O": -1.23}, "mean_basin_volumes_Å3": {"Sr": 15.5, "Ti": 6.7, "Ir": 11.5, "O": 11.9}}, "structure": {"cell": {"a": 9.602, "b": 5.538, "c": 5.563, "beta": 125.4}, "sites": [["Sr", "4i", 0.2498, 0, 0.7505], ["Ti", "2a", 0, 0, 0], ["Ir", "2d", 0, 0.5, 0.5], ["O", "4i", 0.2474, 0, 0.2802], ["O", "8j", 0.0167, 0.2477, 0.7695]], "relaxed_in": "r²SCAN", "starting_structure": "a calculated one, made by putting other elements into a structure from the Materials Project or the Crystallography Open Database and relaxing it with the learned potential PET-OMat"}, "ground_state": {"method": "r²SCAN", "program": "our DFT code", "energy_above_hull_meV_per_atom": 0, "magnetic_order": "ferromagnetic"}, "notes_on_the_results": {"notes": ["The remaining notes are on the crystal's structure and ground state.", "The crystal's relaxation began in space group P-1 with 10 atoms in the primitive cell, and ended within 0.03 Å of the higher symmetry of space group C2/m.", "The moments vanish in a run with spin–orbit coupling, so the magnetic order that is given may exist only without it."]}, "run_times": {"this_property": ["Our DFT code, r²SCAN single point with Bader charges (10 atoms, 960 k-points, spin-polarised): 62 s on 16 vCPUs (AMD EPYC)."]}}